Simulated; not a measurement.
{"formula": "Ag2PdSn", "space_group": "F-43m", "property": "band gap", "method": {"name": "HSE06, without phonons or spin–orbit coupling", "program": "dft", "known_error": "In our tests HSE06 closed several narrow gaps, of up to 0.3 eV, and an optical one of 0.75 eV. A zero can also be false where the real crystal has a lower symmetry."}, "values": {"band_gap_eV": 0.0, "band_gap_with_spin_orbit_eV": null}, "structure": {"cell": {"a": 6.565}, "sites": [["Ag", "4a", 0, 0, 0], ["Ag", "4c", 0.25, 0.25, 0.25], ["Pd", "4b", 0.5, 0.5, 0.5], ["Sn", "4d", 0.75, 0.75, 0.75]], "relaxed_in": "r²SCAN", "starting_structure": "a calculated one from the Open Quantum Materials Database"}, "ground_state": {"method": "r²SCAN", "program": "dft", "energy_above_hull_meV_per_atom": 99, "band_gap_eV": 0.0, "band_gap_with_spin_orbit_eV": 0.0, "magnetic_order": "none"}, "notes_on_the_results": {"notes": ["HSE06 with spin–orbit coupling wasn't run, since so plain a metal would have no gap with it either."]}, "run_times": {"this_property": ["HSE06 single point with band energies (4 atoms, 6×6×6 k-mesh, bands at 4 k-points): 18 s on 16 vCPUs (Intel Xeon)."]}}